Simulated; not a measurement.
{"formula": "Cd2CoO4", "space_group": "P2_1/c", "property": "band gap", "method": {"name": "HSE06, without phonons or spin–orbit coupling", "program": "dft", "known_error": "In our tests on 44 magnetic insulators of 3d metals, HSE06 missed the measured gap, mostly an edge of absorption, by 0.7 eV on average, and was usually too wide."}, "notes": ["Whether the gap is direct is judged in the zone of the magnetic cell, which is 4 times as large as the crystal's primitive cell and folds its bands.", "The remaining notes are on the crystal's structure and ground state.", "r²SCAN+U can choose the wrong magnetic order, or give one to a crystal that really has none.", "With a U, an order of the d orbitals can distort a crystal far more than it really does."], "values": {"band_gap_eV": 1.94, "gap_type": "direct", "least_direct_gap_eV": 1.94, "sizes_of_the_largest_moments_within_atomic_spheres_μB": {"Co": 1.09}}, "structure": {"cell": {"a": 3.008, "b": 9.564, "c": 5.466, "beta": 90.28}, "sites": [["Cd", "4e", 0.4978, 0.174, 0.5608], ["Co", "2a", 0, 0, 0], ["O", "4e", 0.0034, 0.6808, 0.6248], ["O", "4e", 0.4881, 0.5414, 0.2876]], "relaxed_in": "r²SCAN+U (U = 2.3 eV on Co)", "starting_structure": "a calculated one from the Open Quantum Materials Database"}, "ground_state": {"method": "r²SCAN+U", "program": "dft", "energy_above_hull_meV_per_atom": 71, "band_gap_eV": 0.94, "magnetic_order": "antiferromagnetic"}, "notes_on_the_results": {"notes": ["The remaining notes are on the crystal's structure and ground state.", "The crystal's structure is within 0.1 Å of space group Pbam.", "The crystal's relaxation began in space group Pbam with 14 atoms in the primitive cell, and didn't keep that symmetry."]}, "run_times": {"this_property": ["HSE06 single point with band energies (56 atoms, 8 k-points, bands at 5 k-points, spin-polarised): 2.4 min on 32 vCPUs (Intel Xeon)."]}}